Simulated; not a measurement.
{"formula": "RhPd5Pt6", "space_group": "Immm", "property": "orbital make-up of the electronic states", "method": {"name": "r²SCAN, with Löwdin's projections of the states", "program": "our DFT code", "known_error": "In our tests on 61 crystals, our DFT code and VASP agreed within 0.05 eV on a centre and 1 point on a share nine times in ten, but another choice of orbitals often changes a share by 10 to 60% of itself, and typically moves a centre by 0.1 eV, or by 0.3 for an early metal's d and 0.7 for a metal's p."}, "notes": ["Our DFT code projects the states on free atoms' orbitals, made orthogonal by Löwdin's method, and our own script averages over energy, so counts and shares are approximate.", "A shell's centre is the mean energy of the middle 80% of its filled states, over all its element's atoms, and its marks are the means around their 10% and 90% points. Its count includes its share of the bonds, so a formally empty shell has one too.", "Energies are from the Fermi level, and states are counted down to −12 eV. A shell may have gaps between its marks, so its centre is a mean and needn't be a level. Weight in a distant band can pull a mark far out, and the centre too.", "Densities of states are of both spins, and are converged to about 5%, except beside narrow peaks and in dips. Those at the Fermi level are averaged over about 0.1 eV, so beside a steep edge they take in its tail.", "The rest of the states lies in shells that aren't named, such as most elements' outer s, or in no orbital, as between the atoms. Most metals' empty p shells aren't projected on, so their neighbours' counts and shares take in part of that weight.", "These states are calculated without spin–orbit coupling, which would split Pt 5d.", "The remaining notes are on the crystal's structure and ground state.", "The magnetic orders were compared without spin–orbit coupling, which is strong on Rh, and can change which is lowest.", "r²SCAN can give a metal moments that are too large, or that the real one lacks, and can choose the wrong order."], "structure": {"cell": {"a": 3.896, "b": 7.903, "c": 11.721}, "sites": [["Rh", "2a", 0, 0, 0], ["Pd", "2d", 0.5, 0, 0.5], ["Pd", "4i", 0, 0, 0.3338], ["Pd", "4j", 0.5, 0, 0.1658], ["Pt", "4h", 0, 0.253, 0.5], ["Pt", "8l", 0, 0.2486, 0.1659]], "relaxed_in": "r²SCAN", "starting_structure": "a calculated one from the Alexandria database"}, "values": {"filled_shells": {"Rh 4d": {"electrons_per_atom": 8.1, "centre_eV": -2.75, "lower_mark_eV": -5.5, "upper_mark_eV": -0.5}, "Pd 4d": {"electrons_per_atom": 9.2, "centre_eV": -2.87, "lower_mark_eV": -5.4, "upper_mark_eV": -0.6}, "Pt 5d": {"electrons_per_atom": 8.9, "centre_eV": -3.22, "lower_mark_eV": -5.6, "upper_mark_eV": -0.6}}, "states_at_the_fermi_level_per_eV_per_atom": 1.33, "mean_states_per_eV_per_atom_in_ranges_from_the_fermi_level": {"−1.5 to 0 eV": 1.46, "−0.3 to 0 eV": 1.52, "0 to 0.3 eV": 1.11, "0 to 1.5 eV": 0.58}, "shares_at_the_fermi_level_percent": {"Pt 5d": 48, "Pd 4d": 37, "Rh 4d": 10, "the rest": 5}, "states_at_the_fermi_level_per_eV_per_atom_of_its_element": {"Rh 4d": 1.61, "Pd 4d": 1.17, "Pt 5d": 1.27}}, "ground_state": {"method": "r²SCAN", "program": "our DFT code", "energy_above_hull_meV_per_atom": 9, "magnetic_order": "ferromagnetic"}, "notes_on_the_results": {"notes": ["Within 1.5 eV of the Fermi level the density of states, per eV and atom and averaged over about 0.1 eV, is highest (1.72) at −0.40 eV. Within 1.5 eV of the Fermi level it is lowest (0.25) at +1.35 eV.", "The remaining notes are on the crystal's structure and ground state.", "Spin–orbit coupling takes the ground state's largest spin moment from 1.22 to 0.84 μB."]}, "run_times": {"this_property": ["Our DFT code, r²SCAN single point with density of states (12 atoms, 10×10×10 k-mesh, 19×19×19 k-mesh for the density of states, spin-polarised): 3.5 min on 16 vCPUs (AMD EPYC)."]}}